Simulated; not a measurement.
{"formula": "Pt7Ge2Sb", "space_group": "I4/mmm", "property": "plasma frequency and Fermi velocity", "method": {"name": "r²SCAN", "program": "The DFT code and BoltzTraP2 26.3.1", "known_error": "In our tests on 28 metals, its plasma frequencies missed the measured ones by 13% in the median and were mostly too high, most of all in the magnets Fe and FeSn, at 1.7 and 2.6 times the measured."}, "notes": ["BoltzTraP2 interpolated the bands from 918 irreducible k-points. The sums over the Fermi surface are at 300 K, without spin–orbit coupling. The plasma frequency is Drude's, unscreened. All electrons are taken to have one mean free path λ, which isn't calculated. Correlations that make electrons heavier are left out."], "structure": {"cell": {"a": 3.98, "c": 20.964}, "sites": [["Pt", "2a", 0, 0, 0], ["Pt", "4d", 0, 0.5, 0.25], ["Pt", "8g", 0, 0.5, 0.1016], ["Ge", "4e", 0, 0, 0.1755], ["Sb", "2b", 0, 0, 0.5]], "relaxed_in": "r²SCAN", "starting_structure": "a calculated one from the Alexandria database"}, "values": {"plasma_frequency_eV": 3.81, "rms_fermi_velocity_1e5_m_per_s": 5.64, "resistivity_times_mean_free_path_1e-16_ohm_m2": 20.5, "lowest_plasma_frequency_eV": 2.86, "highest_plasma_frequency_eV": 4.21, "resistivity_times_mean_free_path_along_best_axis_1e-16_ohm_m2": 17.5, "resistivity_times_mean_free_path_along_worst_axis_1e-16_ohm_m2": 31.0}, "ground_state": {"method": "r²SCAN", "program": "dft", "energy_above_hull_meV_per_atom": 36, "magnetic_order": "none"}, "notes_on_the_results": {"notes": ["The plasma frequency is 4.21 eV in the ab plane and 2.86 along c, with a root mean square of 3.81. On their own k-mesh, these sums have 0.29 states per eV and atom at the Fermi level.", "The resistivity times λ is 17.5 × 10⁻¹⁶ Ω m² in the ab plane and 31.0 along c, with a harmonic mean of 20.5."]}, "run_times": {"this_property": ["r²SCAN single point with band energies (10 atoms, 256 k-points, bands at 60 k-points): 19 s on 4 vCPUs (Intel Xeon).", "r²SCAN single point with band energies, 6 runs (10 atoms, 256 k-points): from 10 s (bands at 157 k-points) to 34 s (bands at 918 k-points) on 16 vCPUs (AMD EPYC), summing to 1.9 min.", "BoltzTraP2, band interpolation and Boltzmann transport, 4 runs (10 atoms, 6 bands): from 6 s (60 irreducible k-points) to 10 s (918 irreducible k-points) on 4 vCPUs (Intel Xeon), summing to 30 s.", "Together these used 33 vCPU-minutes."]}}